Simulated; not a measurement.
{"formula": "MgMnAlS4", "space_group": "Imma", "property": "orbital make-up of the electronic states", "method": {"name": "r²SCAN, with Löwdin's projections of the states", "program": "our DFT code", "known_error": "In our tests on 61 crystals, our DFT code and VASP agreed within 0.05 eV on a centre and 1 point on a share nine times in ten, but another choice of orbitals often changes a share by 10 to 60% of itself, and typically moves a centre by 0.1 eV, or by 0.3 for an early metal's d and 0.7 for a metal's p."}, "notes": ["Our DFT code projects the states on free atoms' orbitals, made orthogonal by Löwdin's method, and our own script averages over energy, so counts and shares are approximate.", "A shell's centre is the mean energy of the middle 80% of its filled states, over all its element's atoms, and its marks are the means around their 10% and 90% points. Its count includes its share of the bonds, so a formally empty shell has one too.", "Energies are from the Fermi level, and states are counted down to −12 eV, or −17 for Al 3p and S 3p. A shell may have gaps between its marks, so its centre is a mean and needn't be a level. Weight in a distant band can pull a mark far out, and the centre too.", "Densities of states are of both spins, and are converged to about 5%, except beside narrow peaks and in dips. Those at the Fermi level are averaged over about 0.1 eV, so beside a steep edge they take in its tail.", "The rest of the states lies in shells that aren't named, such as most elements' outer s, or in no orbital, as between the atoms. Most metals' empty p shells aren't projected on, so their neighbours' counts and shares take in part of that weight.", "The remaining notes are on the crystal's structure and ground state.", "Without a U, r²SCAN can turn an insulating sulfide or selenide with moments into a metal, as r²SCAN did GaV₄S₈ in our tests, though most such metals had no gap in HSE06 either.", "r²SCAN can give a metal moments that are too large, or that the real one lacks, and can choose the wrong order."], "structure": {"cell": {"a": 7.294, "b": 7.341, "c": 10.008}, "sites": [["Mg", "4e", 0, 0.25, 0.6261], ["Mn", "4a", 0, 0, 0], ["Al", "4c", 0.25, 0.25, 0.25], ["S", "8h", 0, 0.0277, 0.241], ["S", "8i", 0.2292, 0.25, 0.0119]], "relaxed_in": "r²SCAN", "starting_structure": "a calculated one from the Materials Project"}, "values": {"filled_shells": {"Mn 3d": {"electrons_per_atom": 5.2, "centre_eV": -3.62, "lower_mark_eV": -5.0, "upper_mark_eV": -1.8}, "Al 3p": {"electrons_per_atom": 1.7, "centre_eV": null, "lower_mark_eV": null, "upper_mark_eV": -2.8}, "S 3p": {"electrons_per_atom": 4.9, "centre_eV": -3.4, "lower_mark_eV": -5.7, "upper_mark_eV": -1.7}}, "states_at_the_fermi_level_per_eV_per_atom": 0.22, "mean_states_per_eV_per_atom_in_ranges_from_the_fermi_level": {"−1.5 to 0 eV": 0.16, "−0.3 to 0 eV": 0.2, "0 to 0.3 eV": 0.26, "0 to 1.5 eV": 0.15}, "shares_at_the_fermi_level_percent": {"S 3p": 63, "Mn 3d": 31, "Al 3p": 1, "the rest": 5}, "states_at_the_fermi_level_per_eV_per_atom_of_its_element": {"Mn 3d": 0.47, "Al 3p": 0.009, "S 3p": 0.24}}, "ground_state": {"method": "r²SCAN", "program": "our DFT code", "energy_above_hull_meV_per_atom": 42, "magnetic_order": "ferromagnetic"}, "notes_on_the_results": {"notes": ["Part of Al 3p lies far down, among the s bands, which pull its lower mark down to −13.8 eV, and can pull its centre too, which comes out at −8.10 eV, so neither is given as a value.", "Within 1.5 eV of the Fermi level the density of states, per eV and atom and averaged over about 0.1 eV, is highest (0.47) at the lower end of that range. Within 1.5 eV of the Fermi level it is lowest (0.001) at +0.85 eV."]}, "run_times": {"this_property": ["Our DFT code, r²SCAN single point with density of states (14 atoms, 7×7×7 k-mesh, 13×13×13 k-mesh for the density of states, spin-polarised): 1.7 min on 16 vCPUs (AMD EPYC)."]}}